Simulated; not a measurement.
{"formula": "RbPaO2S", "space_group": "P4mm", "property": "effective masses", "method": {"name": "r²SCAN without spin–orbit coupling or phonons, as the bare bands' conductivity masses, averaged over each edge's carriers at 300 K", "program": "The DFT code and BoltzTraP2 26.3.1"}, "notes": ["A carrier's mass is the harmonic mean over directions.", "The distance to the next band is the least at one k-point, among the states within 0.1 eV of the edge.", "In reality an actinide's 5f bands are much changed by spin–orbit coupling and by correlation, which are left out, so the figures for any edge that is made of them are only a rough guide.", "The remaining notes are on the crystal's structure and ground state.", "Few compounds of Pa have been made, so a missing competing phase is likelier than usual.", "Where empty 5f levels set the gap, that in r²SCAN can be far narrower than a hybrid functional's, and we haven't tested it against measurement.", "With spin–orbit coupling a gap in r²SCAN is usually too narrow, so it needn't be nearer the real one than the gap without."], "caution": "Some of these results are doubtful; see the notes after them.", "values": {"electron_mass_mₑ": 9.8, "electron_masses_by_direction_mₑ": {"in the ab plane": 12, "along c": 6.9}, "electron_density_of_states_mass_mₑ": 10, "effective_density_of_conduction_states_at_300_K_per_cm3": 8.2e+20, "conduction_bottom_at": "A", "distance_to_the_next_conduction_band_eV": 0.01, "hole_mass_mₑ": 1.2, "hole_masses_by_direction_mₑ": {"in the ab plane": 1.2, "along c": 1.2}, "hole_density_of_states_mass_mₑ": 2.8, "effective_density_of_valence_states_at_300_K_per_cm3": 1.2e+20, "valence_top_at": "Γ", "distance_to_the_next_valence_band_eV": 0.0}, "structure": {"cell": {"a": 4.351, "c": 5.455}, "sites": [["Rb", "1a", 0, 0, 0], ["Pa", "1b", 0.5, 0.5, 0.4434], ["O", "2c", 0.5, 0, 0.4283], ["S", "1b", 0.5, 0.5, 0.9358]], "relaxed_in": "r²SCAN", "starting_structure": "a calculated one from the Alexandria database"}, "ground_state": {"method": "r²SCAN", "program": "dft", "energy_above_hull_meV_per_atom": 55, "magnetic_order": "none"}, "notes_on_the_results": {"notes": ["Two bands meet at the valence top, to within 5 meV.", "HSE06 puts the valence top at A, so the holes' masses may differ from these."], "on_the_method": {"known_error": "We have no test on bands as narrow as its electrons', whose masses depend strongly on the functional, and whose real carriers often hop as small polarons."}}, "run_times": {"this_property": ["r²SCAN single point with band energies, 6 runs (5 atoms, 96 k-points): from 11 s (bands at 51 k-points) to 29 s (bands at 320 k-points) on 4 vCPUs (Intel Xeon), summing to 2.0 min.", "BoltzTraP2, band interpolation and Boltzmann transport (5 atoms, 9 bands, 566 irreducible k-points): 39 s on 4 vCPUs (AMD EPYC).", "Together these used 11 vCPU-minutes."]}}